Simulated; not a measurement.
{"subject": "Segregation of W in place of Mo to the (112)[1-10] symmetric tilt boundary of MoSi2 (C11b)", "series": ["Guests in place of Mo at the (112)[1-10] symmetric tilt boundary of MoSi2 (C11b), in which the guest changes", "W in place of Mo at the grain boundaries of MoSi2 (C11b), in which the boundary changes"], "method": "Plane-wave PAW r²SCAN, at a cutoff of 450 eV, with no spin–orbit coupling, zero-point energy or entropy. The periodic cell has 168 sites and one guest for every 0.82 nm² of the boundary, 9.1 Å from its images. Its size is fixed, and its second boundary, whose atoms are held, is 14.1 Å away. The learned potential PET-MAD proposed forms at the boundary from 24 starts. r²SCAN relaxed 2 of those forms, mostly the likeliest to be lowest. The perfect crystal, in a cell of 81 sites, was searched likewise. Throughout, the perfect crystal included, the guest replaces one Mo atom. It may prefer another sort of site, which isn't compared here. A guest beside a vacancy wasn't tried, and a large one may lie lower there. Relaxations ran to 0.015 eV/Å, looser than the program's default, on 5 k-points with a Gaussian smearing of 0.25 eV. Each energy is a single point on 24 k-points, at a smearing of 0.15 eV, with a search for lower electronic states, extrapolated to no smearing. In those the program solves a few k-points and interpolates to the rest, which isn't its default, and the search's trials take a coarser mesh. The other cells' meshes are about as dense. The other methods are such single points on r²SCAN's lowest structures, scaled to their own volume of MoSi2: PBEsol (330 eV, lengths × 0.9978) and RPBE (330 eV, lengths × 1.0101). Neighbours are an element's atoms up to 1.25 times as far as its nearest. A segregation energy is a form's energy less that of the guest's lowest form in the perfect crystal, so a negative one means that the boundary binds it. The perfect crystal's lowest form was also relaxed in r²SCAN in a cell of 432 sites. That changes its lowest energy by +0.00 eV in r²SCAN, +0.00 eV in PBEsol and +0.00 eV in RPBE, and the segregation energies count from there. Whether the guest would dissolve or precipitate isn't tested.", "known_errors": "In our tests on 6 cases in conducting compounds, twice the area moved the lowest segregation energy by 0.03 eV on average (3% of the mean size, and at most 0.05 eV), and the change in the work of separation by 0.02 eV on average (2% of the mean size, and at most 0.03 eV). Harder searches on other potentials found a form over 0.05 eV lower, in the bulk or at the boundary, in 1 of 20 random cases, and on the faces in 1 of 20. The wider cells were of NiAl, RuAl and TiN, the searches were in those, ZrN and TaN, and neither had a silicide or an antisite. In MoSi2 and WSi2 a defect's energy can converge slowly with the cell's size. So a weak binding's sign may differ at a lower coverage. ", "lab_check": "Too few measurements could be compared to pass or fail our segregation energies in conducting compounds. Against the only one, a loosely measured free energy in NiAl, r²SCAN bound the guest too strongly, by 438% of the measured size.", "clean_boundary": {"method": "r²SCAN", "crystal": "C11b", "disorientation_deg": 60.05, "energy_J_m2": 1.623, "excess_volume_A": 0.39, "work_of_separation_J_m2": 3.45, "roomiest_hole_radius_A": 2.3, "roomiest_hole_radius_in_the_bulk_A": 1.73, "repeat_in_coincidence_cells": 1, "found_by": "A search of 1,605 trials on interatomic potentials, ranked by the learned PET-MAD, varied the grains' slide, the boundary's number of atoms and its repeat, at the crystal's composition. r²SCAN relaxed the lowest candidates, and this is the lowest of those that ended soundly, or the simplest that ties with it."}, "in_the_perfect_crystal": [{"form": "in place of Mo", "r²SCAN": {"site_without_the_guest": {"neighbours": "10 Si at a mean 2.60 Å and 4 Mo at a mean 3.20 Å", "Voronoi_volume_A3": 13.3}, "guest_to_neighbours_A": {"Si": [2.61, 2.61, 2.61, 2.61, 2.61, 2.61, 2.61, 2.61, 2.62, 2.62], "Mo": [3.2, 3.2, 3.2, 3.2]}, "guest_Voronoi_volume_A3": 13.3, "largest_move_of_the_host_A": 0.0, "guest_Bader_charge_e": 0.07}}], "at_the_boundary": [{"form": "in place of Mo, on the plane (the roomiest site)", "such_places_per_nm2": 4.89, "r²SCAN": {"site_without_the_guest": {"neighbours": "10 Si at a mean 2.69 Å and 4 Mo at a mean 3.37 Å", "Voronoi_volume_A3": 15.6}, "guest_to_neighbours_A": {"Si": [2.59, 2.59, 2.66, 2.66, 2.73, 2.73, 2.73, 2.73, 2.75, 2.75], "Mo": [3.37, 3.37, 3.37, 3.37]}, "guest_Voronoi_volume_A3": 15.6, "largest_move_of_the_host_A": 0.01, "guest_Bader_charge_e": 0.32, "segregation_energy_eV": -0.02}}, {"form": "in place of Mo, 2.2 Å from the plane (the tightest site)", "such_places_per_nm2": 9.78, "r²SCAN": {"site_without_the_guest": {"neighbours": "9 Si at a mean 2.59 Å and 4 Mo at a mean 3.27 Å", "Voronoi_volume_A3": 14.5}, "guest_to_neighbours_A": {"Si": [2.45, 2.54, 2.56, 2.6, 2.6, 2.63, 2.63, 2.63, 2.64], "Mo": [3.16, 3.16, 3.37, 3.37]}, "guest_Voronoi_volume_A3": 14.5, "largest_move_of_the_host_A": 0.01, "guest_Bader_charge_e": 0.1, "segregation_energy_eV": 0.02}}], "lowest_form": {"segregation_energy_eV": {"r²SCAN": -0.02, "PBEsol": -0.04, "RPBE": -0.03}, "agreement": "In r²SCAN, PBEsol and RPBE the value is within 0.05 eV of zero."}, "cohesion": {"method": "The cell is parted at the weakest cut that was found for the clean boundary (others may be as weak) by 13 Å of vacuum, with a dipole correction, and relaxed. The change in the work of separation is the guest's energy on the faces less that in its lowest form at the boundary (Rice and Wang's measure), so a positive one strengthens it and a negative one embrittles it. This is ideal brittle parting, with no plasticity, and it matters only as far as the guest gathers there. r²SCAN relaxed 2 of the potential's forms on the faces.", "lab_check": "Too few measurements could be compared to pass or fail our changes to cohesion in conducting compounds. r²SCAN had the right sign for 0 of 2 guests that mechanical tests find to strengthen NiAl's boundaries, or for 2 of 2 with the guest left where the cut finds it. No other compound was checked.", "with_the_guest_in_its_lowest_form_on_or_just_under_either_face": {"form": "in place of Mo, 2.7 Å beneath the outermost plane of a face that ends in Si", "r²SCAN": {"site_without_the_guest": {"neighbours": "10 Si at a mean 2.61 Å and 4 Mo at a mean 3.17 Å", "Voronoi_volume_A3": 13.4}, "guest_to_neighbours_A": {"Si": [2.58, 2.59, 2.59, 2.6, 2.6, 2.6, 2.6, 2.65, 2.65, 2.73], "Mo": [3.14, 3.14, 3.19, 3.19]}, "guest_Voronoi_volume_A3": 13.5, "largest_move_of_the_host_A": 0.02, "guest_Bader_charge_e": 0.13, "change_in_work_function_eV": -0.01, "segregation_energy_eV": 0.01}, "change_in_work_of_separation_eV_per_guest": {"r²SCAN": 0.04, "PBEsol": 0.05, "RPBE": 0.04}, "at_this_coverage": {"r²SCAN": {"J_m2": 0.01, "percent_of_the_clean_work": 0.2}}, "agreement": "In r²SCAN, PBEsol and RPBE the value is within 0.05 eV of zero."}, "with_the_guest_left_where_that_cut_finds_it": {"form": "in place of Mo, 0.8 Å beneath the outermost plane of a face that ends in Si, though open to the vacuum", "r²SCAN": {"site_without_the_guest": {"neighbours": "7 Si at a mean 2.55 Å and 2 Mo at a mean 3.15 Å"}, "guest_to_neighbours_A": {"Si": [2.48, 2.49, 2.49, 2.51, 2.57, 2.64, 2.64], "Mo": [3.14, 3.14]}, "largest_move_of_the_host_A": 0.04, "guest_Bader_charge_e": 0.2, "change_in_work_function_eV": 0.02, "segregation_energy_eV": 0.08}, "change_in_work_of_separation_eV_per_guest": {"r²SCAN": 0.1, "PBEsol": 0.11, "RPBE": 0.09}, "at_this_coverage": {"r²SCAN": {"J_m2": 0.02, "percent_of_the_clean_work": 0.6}}, "agreement": "The methods agree on the sign. In r²SCAN, PBEsol and RPBE it raises the work of this parting, which isn't the easiest. They span 0.02 eV, or 18% of the largest."}}, "structure": {"about": "The lowest form at the boundary, relaxed in r²SCAN, in Å, from the guest outwards. The boundary is normal to z.", "cell": [[9.056, 0.0, 0.0], [4.528, 9.035, 0.0], [0.0, 0.0, 28.2]], "atoms": "W 0.00 0.00 0.00; Si 0.00 -2.22 -1.34; Si 0.00 -2.22 1.34; Si 0.00 2.30 -1.34; Si 0.00 2.30 1.34; Si -2.26 1.02 -1.13; Si -2.27 1.02 1.13; Si 2.27 1.02 -1.13; Si 2.27 1.02 1.13; Si 0.00 -0.04 -2.75; Si 0.00 -0.04 2.75; Mo -2.26 -1.18 -2.20; Mo -2.26 -1.18 2.20; Mo 2.26 -1.18 -2.20; Mo 2.26 -1.18 2.20; Si -2.26 -3.50 -1.13; Si -2.26 -3.50 1.13; Si 2.27 -3.50 1.13; Si 2.27 -3.50 -1.13; Si -2.26 1.08 -3.55; Si -2.26 1.08 3.56; Si 2.26 1.08 -3.55; Si 2.26 1.08 3.56; Mo 0.00 4.52 0.00; Mo -4.53 0.00 0.00; Mo -2.26 3.34 -2.20; Mo -2.26 3.34 2.20; Mo 2.26 3.34 -2.20; Mo 2.26 3.34 2.20; Mo 0.00 2.21 -4.09; Mo 0.00 2.21 4.09; Mo 0.00 -2.31 -4.09; Mo 0.00 -2.31 4.09; Si -4.53 -2.22 -1.34; Si -4.53 -2.22 1.34; Si 0.00 4.47 -2.75; Si 0.00 4.47 2.75; Si 4.53 2.30 1.34; Si 4.53 2.30 -1.34; Si -4.53 -0.04 -2.75; Si -4.53 -0.04 2.75; Si -2.26 -1.19 -4.74; Si -2.26 -1.19 4.74; Si 2.27 -1.19 -4.74; Si 2.27 -1.19 4.74; Si 0.00 -0.04 -5.41; Si 0.00 -0.04 5.41; Si -2.26 -3.44 -3.56; Si -2.26 -3.44 3.56; Si 2.26 -3.44 -3.56; Si 2.26 -3.44 3.56; Si -2.26 3.33 -4.74; Si -2.26 3.33 4.74; Si 2.26 3.33 -4.74; Si 2.26 3.33 4.74; Mo 4.53 4.52 0.00; Mo 4.53 2.21 -4.09; Mo 4.53 2.21 4.09; Mo -4.53 -2.31 -4.09; Mo -4.53 -2.31 4.09; Mo -2.26 1.08 -6.09; Mo -2.26 1.08 6.09; Mo 2.27 1.08 -6.09; Mo 2.27 1.08 6.09; Si 4.53 4.47 -2.75; Si 4.53 4.47 2.75; Si 0.00 4.48 -5.41; Si 0.00 4.48 5.41; Si 0.00 2.20 -6.70; Si -4.53 -0.04 -5.41; Si 0.00 2.20 6.70; Si -4.53 -0.04 5.41; Si 0.00 -2.32 -6.70; Si 0.00 -2.32 6.70; Mo -2.26 -3.44 -6.09; Mo -2.26 -3.44 6.09; Mo 2.26 -3.44 -6.09; Mo 2.26 -3.44 6.09; Si -2.26 -1.17 -7.40; Si -2.26 -1.17 7.40; Si 2.27 -1.17 -7.40; Si 2.27 -1.17 7.40; Mo 0.00 -0.05 -8.01; Mo 0.00 -0.05 8.01; Si 4.53 4.48 -5.41; Si 4.53 4.48 5.41; Si 4.53 2.20 -6.70; Si 4.53 2.20 6.70; Si -4.53 -2.32 -6.70; Si -4.53 -2.32 6.70; Si -2.26 3.35 -7.40; Si -2.26 3.35 7.40; Si 2.27 3.35 -7.40; Si 2.27 3.35 7.40; Si -2.26 1.06 -8.69; Si -2.26 1.06 8.69; Si 2.27 1.06 -8.69; Si 2.27 1.06 8.69; Mo 0.00 4.47 -8.01; Mo 0.00 4.47 8.01; Mo -4.53 -0.05 -8.01; Mo -4.53 -0.05 8.01; Si 0.00 2.22 -9.36; Si 0.00 2.22 9.36; Si -2.26 -3.45 -8.69; Si -2.26 -3.45 8.69; Si 2.27 -3.45 -8.69; Si 2.27 -3.45 8.69; Si 0.00 -2.30 -9.36; Si 0.00 -2.30 9.36; Mo 4.53 4.47 -8.01; Mo 4.53 4.47 8.01; Mo -2.26 -1.18 -10.01; Mo -2.26 -1.18 10.01; Mo 2.27 -1.18 -10.01; Mo 2.27 -1.18 10.01; Si 0.00 -0.05 -10.54; Si 0.00 -0.05 10.54; Si 4.53 2.22 -9.36; Si 4.53 2.22 9.36; Si -4.53 -2.30 -9.36; Si -4.53 -2.30 9.36; Mo -2.26 3.33 -10.01; Mo -2.26 3.33 10.01; Mo 2.27 3.33 -10.01; Mo 2.27 3.33 10.01; Si 0.00 4.47 -10.54; Si 0.00 4.47 10.54; Si -4.53 -0.05 -10.54; Si -4.53 -0.05 10.54; Si -2.26 1.07 -11.35; Si -2.26 1.07 11.35; Si 2.27 1.07 -11.35; Si 2.27 1.07 11.35; Si -2.26 -3.44 -11.35; Si -2.26 -3.44 11.35; Si 2.27 -3.44 -11.35; Si 2.27 -3.44 11.35; Mo 0.00 2.21 -11.90; Mo 0.00 2.21 11.90; Mo 0.00 -2.31 -11.90; Mo 0.00 -2.31 11.90; Si 4.53 4.47 -10.54; Si 4.53 4.47 10.54; Mo 4.53 2.21 -11.90; Mo 4.53 2.21 11.90; Mo -4.53 -2.31 -11.90; Mo -4.53 -2.31 11.90; Si 0.00 0.01 -12.97; Si 0.00 0.01 12.97; Si -2.26 -1.27 -12.76; Si -2.26 -1.27 12.76; Si 2.27 -1.27 -12.76; Si 2.27 -1.27 12.76; Si -2.26 3.25 -12.76; Si -2.26 3.25 12.76; Si 2.27 3.25 -12.76; Si 2.27 3.25 12.76; Si 0.00 -4.51 -12.97; Si 0.00 -4.51 12.97; Si 4.53 0.01 -12.97; Si 4.53 0.01 12.97; Mo -2.26 1.03 -14.10; Mo 2.27 1.03 -14.10; Si -4.53 -4.51 -12.97; Si -4.53 -4.51 12.97; Mo -2.26 -3.49 -14.10; Mo 2.27 -3.49 -14.10"}, "run_times": ["relaxations with the learned potential PET-MAD, which propose the guest's sites, 3 runs (81 to 168 atoms): 37 to 190 s each on 16 vCPUs (AMD EPYC).", "r²SCAN relaxation, 11 runs (81 to 168 atoms): 30 to 490 s each on 8 vCPUs (AMD EPYC).", "r²SCAN single point, with a search for lower electronic states, in the DFT code, 4 runs (81 atoms): 231 to 379 s each on 8 vCPUs (AMD EPYC, Intel Xeon).", "PBEsol stresses of the perfect crystal, for its lattice, in the DFT code (3 atoms): 20 s on 16 vCPUs (AMD EPYC).", "PBEsol single point, with a search for lower electronic states, in the DFT code, 4 runs (81 atoms): 114 to 135 s each on 8 vCPUs (AMD EPYC).", "RPBE stresses of the perfect crystal, for its lattice, in the DFT code (3 atoms): 19 s on 16 vCPUs (AMD EPYC).", "RPBE single point, with a search for lower electronic states, in the DFT code, 4 runs (81 atoms): 134 to 200 s each on 8 vCPUs (AMD EPYC, Intel Xeon).", "r²SCAN single point, with a search for lower electronic states, in the DFT code, 4 runs (168 atoms): 41 to 58 s each on one H200.", "r²SCAN single point, with a search for lower electronic states, in the DFT code, 4 runs (168 to 432 atoms): 43 to 69 s each on one H100.", "PBEsol single point, with a search for lower electronic states, in the DFT code, 3 runs (168 atoms): 20 to 30 s each on one H200.", "RPBE single point, with a search for lower electronic states, in the DFT code, 4 runs (168 atoms): 22 to 33 s each on one H200.", "RPBE single point, with a search for lower electronic states, in the DFT code, 3 runs (168 to 432 atoms): 22 to 31 s each on one H100.", "PBEsol single point, with a search for lower electronic states, in the DFT code, 4 runs (168 to 432 atoms): 28 to 32 s each on one H100.", "rev-vdW-DF2 stresses of the perfect crystal, for its lattice, in the DFT code (3 atoms): 36 s on 16 vCPUs (Intel Xeon).", "rev-vdW-DF2 single point, with a search for lower electronic states, in the DFT code, 2 runs (81 atoms): 184 to 227 s each on 8 vCPUs (AMD EPYC, Intel Xeon).", "r²SCAN relaxation (432 atoms): 14 s on one H100.", "rev-vdW-DF2 single point, with a search for lower electronic states, in the DFT code, 2 runs (432 atoms): 32 to 33 s each on one H100."]}